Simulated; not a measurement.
{"formula": "Li5NpS6", "space_group": "C2/m", "property": "a calculation that gave no result", "of": {"calculation": "a calculation of field gradients", "settings": {"element": "Li", "spin_orbit": false}}, "method": {"name": "a calculation of field gradients, for the crystal as relaxed in r²SCAN", "program": "dft"}, "notes": ["The remaining notes are on the crystal's structure and ground state.", "A partly filled 5f shell has several states in r²SCAN, and a calculation can end in one that is up to 0.1 eV per atom above the lowest, with another gap and another ranking of the magnetic orders.", "The ground state's moments on neptunium are the spins alone, without the orbital moments that spin–orbit coupling brings. The real moments on neptunium, and their order, may be quite different, or they may vanish."], "caution": "The crystal's structure or ground state is in some doubt; see the notes after the results.", "structure": {"cell": {"a": 6.43, "b": 11.073, "c": 6.365, "beta": 109.46}, "sites": [["Li", "2a", 0, 0, 0], ["Li", "4g", 0, 0.3354, 0], ["Li", "4h", 0, 0.1674, 0.5], ["Np", "2d", 0, 0.5, 0.5], ["S", "4i", 0.2563, 0, 0.7387], ["S", "8j", 0.2416, 0.3391, 0.7493]], "relaxed_in": "r²SCAN", "starting_structure": "a calculated one from the Alexandria database"}, "ground_state": {"method": "r²SCAN", "program": "dft", "energy_above_hull_meV_per_atom": 126, "magnetic_order": "antiferromagnetic"}, "notes_on_the_results": {"notes": ["The electrons settled in another state when they were calculated again.", "The remaining notes are on the crystal's structure and ground state.", "Only some starts reach its moments, and DFT often gives such a metal moments that the real one lacks, so this one's may not be real.", "In its magnetic order, a distortion strains the crystal by up to 0.2%, which is averaged out in the structure that is given.", "The ground state's Fermi level lies about 0.2 eV below a gap of about 1.2 eV, with 2 holes between them for every 24 atoms. r²SCAN puts the filled 5f levels of neptunium too high and the empty ones too low, which can close a gap."]}, "run_times": {"this_calculation": ["r²SCAN single point with electric field gradients, 5 runs (24 atoms, spin-polarised): from 5.5 min (240 k-points) to 14 min (480 k-points) on 16 vCPUs (Intel Xeon), summing to 42 min."]}}